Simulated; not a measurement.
{"formula": "ThRuHg", "space_group": "Cmcm", "property": "plasma frequency and Fermi velocity", "method": {"name": "r²SCAN", "program": "The DFT code and BoltzTraP2 26.3.1", "known_error": "In our tests on 28 metals, its plasma frequencies missed the measured ones by 13% in the median and were mostly too high, most of all in the magnets Fe and FeSn, at 1.7 and 2.6 times the measured."}, "notes": ["BoltzTraP2 interpolated the bands from 1770 irreducible k-points. The sums over the Fermi surface are at 300 K, without spin–orbit coupling. The plasma frequency is Drude's, unscreened. All electrons are taken to have one mean free path λ, which isn't calculated. Correlations that make electrons heavier are left out."], "structure": {"cell": {"a": 3.825, "b": 18.115, "c": 3.912}, "sites": [["Th", "4c", 0, 0.0906, 0.25], ["Ru", "4c", 0, 0.4405, 0.25], ["Hg", "4c", 0, 0.2872, 0.25]], "relaxed_in": "r²SCAN", "starting_structure": "a calculated one from the Alexandria database"}, "values": {"plasma_frequency_eV": 3.47, "rms_fermi_velocity_1e5_m_per_s": 4.77, "resistivity_times_mean_free_path_1e-16_ohm_m2": 21.0, "lowest_plasma_frequency_eV": 2.5, "highest_plasma_frequency_eV": 4.04, "resistivity_times_mean_free_path_along_best_axis_1e-16_ohm_m2": 16.6, "resistivity_times_mean_free_path_along_worst_axis_1e-16_ohm_m2": 31.3}, "ground_state": {"method": "r²SCAN", "program": "dft", "energy_above_hull_meV_per_atom": 0, "magnetic_order": "none"}, "notes_on_the_results": {"notes": ["The plasma frequency is 4.04 eV along a, 3.67 along c and 2.50 along b, with a root mean square of 3.47. On their own k-mesh, these sums have 0.46 states per eV and atom at the Fermi level.", "The resistivity times λ is 16.6 × 10⁻¹⁶ Ω m² along a, 19.9 along c and 31.3 along b, with a harmonic mean of 21.0."]}, "run_times": {"this_property": ["r²SCAN single point with band energies (6 atoms, 360 k-points, bands at 108 k-points): 27 s on 4 vCPUs (Intel Xeon).", "r²SCAN single point with band energies, 6 runs (6 atoms, 360 k-points): from 9 s (bands at 320 k-points) to 31 s (bands at 1,770 k-points) on 16 vCPUs (Intel Xeon), summing to 1.7 min.", "BoltzTraP2, band interpolation and Boltzmann transport, 4 runs (6 atoms): from 5 s (5 bands, 258 irreducible k-points) to 22 s (5 bands, 1,770 irreducible k-points) on 4 vCPUs (AMD EPYC), summing to 42 s.", "Together these used 32 vCPU-minutes."]}}